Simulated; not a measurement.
{"series": "Dopants on 1.56% of the Se sites of 2H-MoSe₂ (5.0×10²⁰ cm⁻³)", "what_changes": "the dopant", "about": "These values are gathered from the members' own records, and the series may have further members that aren't given here. A pair of members is compared in the methods that have both. The methods disagree on it if two put it in opposite orders, each by more than any stated margin, and it's otherwise too close to tell if one is within that margin. Signs are counted likewise. A percentage is null where the mean size is within the margin. Agreement between methods doesn't show that they're right.", "quantities": [{"quantity": "free electrons for each dopant, with holes negative", "methods_and_checks": ["Plane-wave PAW calculations in VASP 6.6.1 (our patched build) of ordered supercells with the undoped lattice, on r²SCAN's structures (with rVV10 in a layered host), with no spin–orbit coupling. Our own script unfolds their bands onto the host's."], "members": [{"member": "N", "note": "In r²SCAN, TASK and LAK it has a moment. In r²SCAN, TASK and LAK its carriers are neither clearly free nor clearly bound. In r²SCAN, TASK and LAK a band edge isn't well defined."}, {"member": "P", "note": "In r²SCAN, TASK and LAK it mixes so much with the band that its mass is rough.", "TASK": -1.0, "LAK": -1.0}, {"member": "Cl", "note": "Another site or form lies close, and the other methods might prefer it. In TASK and LAK it has a moment. In TASK and LAK its carriers are neither clearly free nor clearly bound. In r²SCAN, TASK and LAK a band edge isn't well defined."}, {"member": "As", "TASK": -1.0, "LAK": -1.0}, {"member": "Br", "note": "In r²SCAN, TASK and LAK it has a moment. In r²SCAN, TASK and LAK its carriers are neither clearly free nor clearly bound. In r²SCAN, TASK and LAK a band edge isn't well defined."}]}, {"quantity": "the change in the gap between the host's band edges, at the undoped lattice, in eV", "methods_and_checks": ["Plane-wave PAW calculations in VASP 6.6.1 (our patched build) of ordered supercells with the undoped lattice, on r²SCAN's structures (with rVV10 in a layered host), with no spin–orbit coupling. Our own script unfolds their bands onto the host's. None of these functionals has the carriers' dynamical screening, which narrows a real doped crystal's gap, and only the hybrid has part of their exchange. The gap's narrowing by carriers missed our check: for Si in β-Ga₂O₃ and Zn in GaAs, HSE06 gave only about 12% of that inferred from measurements, and the meta-GGAs about 5%. For 11 isovalent dopants in tetrahedral hosts and In₂O₃, HSE06's change of gap, with the lattice free, always had the measured sign, and a median error of 0.02 eV, or 18% (15 to 34% in the meta-GGAs). It missed our check on the differences between one host's dopants. The array's shape matters. For 147 dopants in two shapes of cell, scaled to one concentration, r²SCAN's change of gap differed by a median of 0.012 eV (28% of it), and for one in ten by over 0.04 eV, or more than its own size. The edges are the host's own, at Γ and at 0.54 of the way from Γ to K, and each is the mean of any states that the dopant splits, at one k-point of the cell. Its own states, a split-off one or another valley may lie further into the gap."], "members": [{"member": "N", "note": "In r²SCAN, TASK and LAK it has a moment. In r²SCAN, TASK and LAK its carriers are neither clearly free nor clearly bound. In r²SCAN, TASK and LAK a band edge isn't well defined."}, {"member": "P", "note": "In r²SCAN, TASK and LAK it mixes so much with the band that its mass is rough.", "r²SCAN": -0.061, "TASK": -0.071, "LAK": -0.063}, {"member": "Cl", "note": "Another site or form lies close, and the other methods might prefer it. In TASK and LAK it has a moment. In TASK and LAK its carriers are neither clearly free nor clearly bound. In r²SCAN, TASK and LAK a band edge isn't well defined."}, {"member": "As", "r²SCAN": -0.037, "TASK": -0.046, "LAK": -0.041}, {"member": "Br", "note": "In r²SCAN, TASK and LAK it has a moment. In r²SCAN, TASK and LAK its carriers are neither clearly free nor clearly bound. In r²SCAN, TASK and LAK a band edge isn't well defined."}], "agreement": {"margin": 0.01, "all methods": {"on_each_member's_sign": {"agree": 2, "disagree": 0}, "on_each_pair's_order": {"agree": 1, "disagree": 0}}, "TASK against r²SCAN": {"on_each_member's_sign": {"agree": 2, "disagree": 0}, "on_each_pair's_order": {"agree": 1, "disagree": 0}, "mean_difference": -0.0095, "mean_absolute_difference_as_percent_of_the_mean_size": 19.4, "mean_absolute_difference_in_changes_between_members_as_percent_of_their_mean_size": 4.2}, "LAK against r²SCAN": {"on_each_member's_sign": {"agree": 2, "disagree": 0}, "on_each_pair's_order": {"agree": 1, "disagree": 0}, "mean_difference": -0.003, "mean_absolute_difference_as_percent_of_the_mean_size": 6.1, "mean_absolute_difference_in_changes_between_members_as_percent_of_their_mean_size": 8.3}}}, {"quantity": "the change in the gap once the lattice is free, in eV", "methods_and_checks": ["Plane-wave PAW calculations in VASP 6.6.1 (our patched build) of ordered supercells with the undoped lattice, on r²SCAN's structures (with rVV10 in a layered host), with no spin–orbit coupling. Our own script unfolds their bands onto the host's. None of these functionals has the carriers' dynamical screening, which narrows a real doped crystal's gap, and only the hybrid has part of their exchange. The gap's narrowing by carriers missed our check: for Si in β-Ga₂O₃ and Zn in GaAs, HSE06 gave only about 12% of that inferred from measurements, and the meta-GGAs about 5%. For 11 isovalent dopants in tetrahedral hosts and In₂O₃, HSE06's change of gap, with the lattice free, always had the measured sign, and a median error of 0.02 eV, or 18% (15 to 34% in the meta-GGAs). It missed our check on the differences between one host's dopants. The array's shape matters. For 147 dopants in two shapes of cell, scaled to one concentration, r²SCAN's change of gap differed by a median of 0.012 eV (28% of it), and for one in ten by over 0.04 eV, or more than its own size. The edges are the host's own, at Γ and at 0.54 of the way from Γ to K, and each is the mean of any states that the dopant splits, at one k-point of the cell. Its own states, a split-off one or another valley may lie further into the gap. To that is added the undoped host's change of gap, in r²SCAN+rVV10, under the strain that would free the doped cell."], "members": [{"member": "N", "note": "In r²SCAN, TASK and LAK it has a moment. In r²SCAN, TASK and LAK its carriers are neither clearly free nor clearly bound. In r²SCAN, TASK and LAK a band edge isn't well defined."}, {"member": "P", "note": "In r²SCAN, TASK and LAK it mixes so much with the band that its mass is rough.", "r²SCAN": -0.093, "TASK": -0.104, "LAK": -0.096}, {"member": "Cl", "note": "Another site or form lies close, and the other methods might prefer it. In TASK and LAK it has a moment. In TASK and LAK its carriers are neither clearly free nor clearly bound. In r²SCAN, TASK and LAK a band edge isn't well defined."}, {"member": "As", "r²SCAN": -0.072, "TASK": -0.081, "LAK": -0.076}, {"member": "Br", "note": "In r²SCAN, TASK and LAK it has a moment. In r²SCAN, TASK and LAK its carriers are neither clearly free nor clearly bound. In r²SCAN, TASK and LAK a band edge isn't well defined."}], "agreement": {"margin": 0.01, "all methods": {"on_each_member's_sign": {"agree": 2, "disagree": 0}, "on_each_pair's_order": {"agree": 1, "disagree": 0}}, "TASK against r²SCAN": {"on_each_member's_sign": {"agree": 2, "disagree": 0}, "on_each_pair's_order": {"agree": 1, "disagree": 0}, "mean_difference": -0.01, "mean_absolute_difference_as_percent_of_the_mean_size": 12.1, "mean_absolute_difference_in_changes_between_members_as_percent_of_their_mean_size": 9.5}, "LAK against r²SCAN": {"on_each_member's_sign": {"agree": 2, "disagree": 0}, "on_each_pair's_order": {"agree": 1, "disagree": 0}, "mean_difference": -0.0035, "mean_absolute_difference_as_percent_of_the_mean_size": 4.2, "mean_absolute_difference_in_changes_between_members_as_percent_of_their_mean_size": 4.8}}}, {"quantity": "the lattice's mean linear strain over the dopants' density, in Å³", "methods_and_checks": [{"for": ["N", "Br"], "about": "r²SCAN+rVV10 in VASP 6.6.1 (our patched build): the stress of an ordered supercell, relaxed at the undoped lattice, over the host's stiffness. Against measured lattices, for 17 dopants in Si, Ge, diamond, GaAs, GaSb and two oxides, the median error in the strain over the dopants' density was 0.25 Å³, or 9%, with every sign right, which passed our check. In those oxides, Nb's in SrTiO₃ was 1% too large, and Sn's in In₂O₃ 37% too small. It has no layered host."}, {"for": ["P", "Cl", "As"], "about": "r²SCAN+rVV10 in VASP 6.6.1 (our patched build): the stress of an ordered supercell, relaxed at the undoped lattice, over the host's stiffness. Against measured lattices, for 17 dopants in Si, Ge, diamond, GaAs, GaSb and two oxides, the median error in the strain over the dopants' density was 0.25 Å³, or 9%, with every sign right, which passed our check. In those oxides, Nb's in SrTiO₃ was 1% too large, and Sn's in In₂O₃ 37% too small. It has no layered host. "}], "members": [{"member": "N", "note": "In r²SCAN, TASK and LAK it has a moment. In r²SCAN, TASK and LAK its carriers are neither clearly free nor clearly bound. In r²SCAN, TASK and LAK a band edge isn't well defined.", "r²SCAN+rVV10": -2.89}, {"member": "P", "note": "In r²SCAN, TASK and LAK it mixes so much with the band that its mass is rough.", "r²SCAN+rVV10": -3.07}, {"member": "Cl", "note": "Another site or form lies close, and the other methods might prefer it. In TASK and LAK it has a moment. In TASK and LAK its carriers are neither clearly free nor clearly bound. In r²SCAN, TASK and LAK a band edge isn't well defined.", "r²SCAN+rVV10": -1.72}, {"member": "As", "r²SCAN+rVV10": -2.53}, {"member": "Br", "note": "In r²SCAN, TASK and LAK it has a moment. In r²SCAN, TASK and LAK its carriers are neither clearly free nor clearly bound. In r²SCAN, TASK and LAK a band edge isn't well defined.", "r²SCAN+rVV10": -0.35}]}, {"quantity": "the strain across c over the dopants' density, in Å³", "methods_and_checks": [{"for": ["N", "Br"], "about": "r²SCAN+rVV10 in VASP 6.6.1 (our patched build): the stress of an ordered supercell, relaxed at the undoped lattice, over the host's stiffness. Against measured lattices, for 17 dopants in Si, Ge, diamond, GaAs, GaSb and two oxides, the median error in the strain over the dopants' density was 0.25 Å³, or 9%, with every sign right, which passed our check. In those oxides, Nb's in SrTiO₃ was 1% too large, and Sn's in In₂O₃ 37% too small. It has no layered host."}, {"for": ["P", "Cl", "As"], "about": "r²SCAN+rVV10 in VASP 6.6.1 (our patched build): the stress of an ordered supercell, relaxed at the undoped lattice, over the host's stiffness. Against measured lattices, for 17 dopants in Si, Ge, diamond, GaAs, GaSb and two oxides, the median error in the strain over the dopants' density was 0.25 Å³, or 9%, with every sign right, which passed our check. In those oxides, Nb's in SrTiO₃ was 1% too large, and Sn's in In₂O₃ 37% too small. It has no layered host. "}], "members": [{"member": "N", "note": "In r²SCAN, TASK and LAK it has a moment. In r²SCAN, TASK and LAK its carriers are neither clearly free nor clearly bound. In r²SCAN, TASK and LAK a band edge isn't well defined.", "r²SCAN+rVV10": -3.28}, {"member": "P", "note": "In r²SCAN, TASK and LAK it mixes so much with the band that its mass is rough.", "r²SCAN+rVV10": 1.6}, {"member": "Cl", "note": "Another site or form lies close, and the other methods might prefer it. In TASK and LAK it has a moment. In TASK and LAK its carriers are neither clearly free nor clearly bound. In r²SCAN, TASK and LAK a band edge isn't well defined.", "r²SCAN+rVV10": -1.3}, {"member": "As", "r²SCAN+rVV10": 2.68}, {"member": "Br", "note": "In r²SCAN, TASK and LAK it has a moment. In r²SCAN, TASK and LAK its carriers are neither clearly free nor clearly bound. In r²SCAN, TASK and LAK a band edge isn't well defined.", "r²SCAN+rVV10": -0.04}]}, {"quantity": "the strain along c over the dopants' density, in Å³", "methods_and_checks": [{"for": ["N", "Br"], "about": "r²SCAN+rVV10 in VASP 6.6.1 (our patched build): the stress of an ordered supercell, relaxed at the undoped lattice, over the host's stiffness. Against measured lattices, for 17 dopants in Si, Ge, diamond, GaAs, GaSb and two oxides, the median error in the strain over the dopants' density was 0.25 Å³, or 9%, with every sign right, which passed our check. In those oxides, Nb's in SrTiO₃ was 1% too large, and Sn's in In₂O₃ 37% too small. It has no layered host."}, {"for": ["P", "Cl", "As"], "about": "r²SCAN+rVV10 in VASP 6.6.1 (our patched build): the stress of an ordered supercell, relaxed at the undoped lattice, over the host's stiffness. Against measured lattices, for 17 dopants in Si, Ge, diamond, GaAs, GaSb and two oxides, the median error in the strain over the dopants' density was 0.25 Å³, or 9%, with every sign right, which passed our check. In those oxides, Nb's in SrTiO₃ was 1% too large, and Sn's in In₂O₃ 37% too small. It has no layered host. "}], "members": [{"member": "N", "note": "In r²SCAN, TASK and LAK it has a moment. In r²SCAN, TASK and LAK its carriers are neither clearly free nor clearly bound. In r²SCAN, TASK and LAK a band edge isn't well defined.", "r²SCAN+rVV10": -2.11}, {"member": "P", "note": "In r²SCAN, TASK and LAK it mixes so much with the band that its mass is rough.", "r²SCAN+rVV10": -12.42}, {"member": "Cl", "note": "Another site or form lies close, and the other methods might prefer it. In TASK and LAK it has a moment. In TASK and LAK its carriers are neither clearly free nor clearly bound. In r²SCAN, TASK and LAK a band edge isn't well defined.", "r²SCAN+rVV10": -2.57}, {"member": "As", "r²SCAN+rVV10": -12.96}, {"member": "Br", "note": "In r²SCAN, TASK and LAK it has a moment. In r²SCAN, TASK and LAK its carriers are neither clearly free nor clearly bound. In r²SCAN, TASK and LAK a band edge isn't well defined.", "r²SCAN+rVV10": -0.96}]}, {"quantity": "the Fermi level's depth into the valence band, in eV", "methods_and_checks": ["Plane-wave PAW calculations in VASP 6.6.1 (our patched build) of ordered supercells with the undoped lattice, on r²SCAN's structures (with rVV10 in a layered host), with no spin–orbit coupling. Our own script unfolds their bands onto the host's. The rise of the absorption edge, or of the Fermi level over the valence edge, missed our check: for 10 donors in oxides and GaN, HSE06's was always above the measured one, by a median of 0.24 eV, or 82%, and the meta-GGAs' by 0.23 to 0.29 eV. It had the right order in 39 of the 41 pairs of one lab's samples that differ by over 0.05 eV. Between two shapes of cell, for 120 donors and acceptors in r²SCAN, the dopant's effect on the Fermi level differed by a median of 0.006 eV (2% of its depth), and for one in ten by over 0.04 eV (9%). Its effect on the mass differed by under 4% of the mass for nine in ten. "], "members": [{"member": "P", "note": "In r²SCAN, TASK and LAK it mixes so much with the band that its mass is rough.", "r²SCAN": 0.178, "TASK": 0.186, "LAK": 0.183}, {"member": "As", "r²SCAN": 0.206, "TASK": 0.218, "LAK": 0.211}], "agreement": {"margin": 0.03, "all methods": {"on_each_member's_sign": {"agree": 2, "disagree": 0}, "on_each_pair's_order": {"agree": 0, "disagree": 0, "too_close_to_tell": 1}}, "TASK against r²SCAN": {"on_each_member's_sign": {"agree": 2, "disagree": 0}, "on_each_pair's_order": {"agree": 0, "disagree": 0, "too_close_to_tell": 1}, "mean_difference": 0.01, "mean_absolute_difference_as_percent_of_the_mean_size": 5.2, "mean_absolute_difference_in_changes_between_members_as_percent_of_their_mean_size": null}, "LAK against r²SCAN": {"on_each_member's_sign": {"agree": 2, "disagree": 0}, "on_each_pair's_order": {"agree": 0, "disagree": 0, "too_close_to_tell": 1}, "mean_difference": 0.005, "mean_absolute_difference_as_percent_of_the_mean_size": 2.6, "mean_absolute_difference_in_changes_between_members_as_percent_of_their_mean_size": null}}}, {"quantity": "the holes' optical mass, in free electron masses", "methods_and_checks": ["Plane-wave PAW calculations in VASP 6.6.1 (our patched build) of ordered supercells with the undoped lattice, on r²SCAN's structures (with rVV10 in a layered host), with no spin–orbit coupling. Our own script unfolds their bands onto the host's. The masses missed our check against measured plasma energies: for 10 pairs of host and dopant, HSE06's median error was 32%, and the meta-GGAs' 19 to 34%. In HSE06, Mo in In₂O₃ got no mass, and counts as a miss. P in Ge was within 1%, Sn in In₂O₃ about 10% too light, C in GaAs 45% too heavy, and Nb in SrTiO₃ 65% too light. Two labs' masses for Al in ZnO themselves differ by a factor of 1.8. Between two shapes of cell, for 120 donors and acceptors in r²SCAN, the dopant's effect on the Fermi level differed by a median of 0.006 eV (2% of its depth), and for one in ten by over 0.04 eV (9%). Its effect on the mass differed by under 4% of the mass for nine in ten."], "members": [{"member": "P", "note": "In r²SCAN, TASK and LAK it mixes so much with the band that its mass is rough.", "r²SCAN": 1.15, "TASK": 1.09, "LAK": 1.12}, {"member": "As", "r²SCAN": 1.04, "TASK": 0.978, "LAK": 1.02}], "agreement": {"margin": 0.09, "all methods": {"on_each_member's_sign": {"agree": 2, "disagree": 0}, "on_each_pair's_order": {"agree": 1, "disagree": 0}}, "TASK against r²SCAN": {"on_each_member's_sign": {"agree": 2, "disagree": 0}, "on_each_pair's_order": {"agree": 1, "disagree": 0}, "mean_difference": -0.061, "mean_absolute_difference_as_percent_of_the_mean_size": 5.6, "mean_absolute_difference_in_changes_between_members_as_percent_of_their_mean_size": 1.8}, "LAK against r²SCAN": {"on_each_member's_sign": {"agree": 2, "disagree": 0}, "on_each_pair's_order": {"agree": 1, "disagree": 0}, "mean_difference": -0.025, "mean_absolute_difference_as_percent_of_the_mean_size": 2.3, "mean_absolute_difference_in_changes_between_members_as_percent_of_their_mean_size": 9.1}}}, {"quantity": "the holes' optical mass over that of the undoped host's rigid bands with as many, less one, in %", "methods_and_checks": ["Plane-wave PAW calculations in VASP 6.6.1 (our patched build) of ordered supercells with the undoped lattice, on r²SCAN's structures (with rVV10 in a layered host), with no spin–orbit coupling. Our own script unfolds their bands onto the host's. Between two shapes of cell, for 120 donors and acceptors in r²SCAN, the dopant's effect on the Fermi level differed by a median of 0.006 eV (2% of its depth), and for one in ten by over 0.04 eV (9%). Its effect on the mass differed by under 4% of the mass for nine in ten."], "members": [{"member": "P", "note": "In r²SCAN, TASK and LAK it mixes so much with the band that its mass is rough.", "r²SCAN": 20.0, "TASK": 20.0, "LAK": 18.0}, {"member": "As", "r²SCAN": 8.0, "TASK": 7.0, "LAK": 7.0}], "agreement": {"margin": 8.0, "all methods": {"on_each_member's_sign": {"agree": 1, "disagree": 0, "too_close_to_tell": 1}, "on_each_pair's_order": {"agree": 1, "disagree": 0}}, "TASK against r²SCAN": {"on_each_member's_sign": {"agree": 1, "disagree": 0, "too_close_to_tell": 1}, "on_each_pair's_order": {"agree": 1, "disagree": 0}, "mean_difference": -0.5, "mean_absolute_difference_as_percent_of_the_mean_size": 3.6, "mean_absolute_difference_in_changes_between_members_as_percent_of_their_mean_size": 8.3}, "LAK against r²SCAN": {"on_each_member's_sign": {"agree": 1, "disagree": 0, "too_close_to_tell": 1}, "on_each_pair's_order": {"agree": 1, "disagree": 0}, "mean_difference": -1.5, "mean_absolute_difference_as_percent_of_the_mean_size": 10.7, "mean_absolute_difference_in_changes_between_members_as_percent_of_their_mean_size": 8.3}}}]}